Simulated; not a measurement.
{"step": "cod* → cyclo[CH2CH2CHCHCH2CHCHCH]* + H*", "abbreviations": {"cod": "1,5-cyclooctadiene, C8H12"}, "face": "Rh(111)", "about": "Part of a network of reactions for the thermal atomic layer deposition of Rh on itself. The slab was cut from the crystal at rev-vdW-DF2's lattice (a = 3.811 Å), and is 6.6 Å thick, with its lowest 50% of atoms held. In rev-vdW-DF2's tests of this slab with Cl, CO and an adatom, a finer k-mesh than the energies' moved an energy of adsorption by up to 0.01 eV (0.6%), a wider cell (where the site was the same) by 0.04 eV (2.1%), and more held layers by 0.06 eV (3.0%), where the percentages are of those energies' mean size. The clean slab has no moment in rev-vdW-DF2, but r²SCAN+rVV10 has a magnetic state that is 3 meV an atom lower, which isn't used.", "method": "Plane-wave PAW DFT in our DFT code. rev-vdW-DF2 made the structures and vibrations, from starts that learned potentials proposed, and r²SCAN+rVV10, optB88-vdW and RPBE are single points on those structures. optB88-vdW is close kin to rev-vdW-DF2, so their agreement shows little, and RPBE has no dispersion, so it binds large fragments too weakly. A star marks what is adsorbed. Each fragment is alone in its cell on a clean face, where a film that grows is crowded and rough. Energies are electronic, with no zero-point energy unless they say so. The slab is Rh64, with its lowest 32 atoms held, in a cell of 1.01 nm² by 25 Å, with a dipole correction. Its k-mesh is 2×2 shifted for structures and 3×3 shifted for energies, which are extrapolated from a Gaussian smearing of 0.2 eV. Each energy had a search for lower electronic states. rev-vdW-DF2's also tested for a magnet, and the other methods have spin only where it found one. Wavenumbers are with the slab held still, so by the reduced mass the stretch of a bond to one of its atoms is too low, by up to about half where that atom is much the lighter. Reactants and products are each at their lowest found, and apart, from runs that aren't among those timed here. Free molecules and solids were relaxed in rev-vdW-DF2 too, in cells and meshes of their own, and each method has one cutoff for them and the slab. Atoms count as bonded within 1.22 times the sum of their covalent radii plus 0.1 Å, and hollows of different stacking aren't told apart.", "search": "The learned potential PET-MAD began 18 scans and 40 guesses with the bonds half made, and refined the lowest, which it also tried at 24 other places. Another learned potential climbed from 32 copies of the lowest tops. DFT tried 2 of the lowest paths, and a lower one may exist. Moves between sites and conformers are taken to be faster than the step. One calculator jumped between all these structures, which is the likely cause of any warning on its trajectory's energy.", "known_errors": ["Against 15 barriers of small molecules on Ru, Rh, Ir and NiAl, derived from measurements (three are those of functionals that match molecular beams, one of them RPBE), the mean absolute error was 0.41 eV (46% of the mean size) in rev-vdW-DF2, 0.50 (55%) in r²SCAN+rVV10, 0.35 (39%) in optB88-vdW and 0.16 (18%) in RPBE. On average rev-vdW-DF2 put the 7 from the gas 0.56 eV (77%) too low, the 5 splittings on the surface 0.29 eV (31%) too low and the 3 recombinations 0.28 eV (22%) too high. In rev-vdW-DF2, 29 differences between them of over 0.2 eV (0.87 on average) were 58% off, and 86% had the right sign. So rev-vdW-DF2 missed our pass mark (0.2 eV and 25%, with differences under 50% off and 85% right in sign). RPBE met it. Trends between faces are barely tested. No measured case had a halogen, a precursor or a large ligand, or was on Mo or a silicide.", "A random 162 steps were searched again on PET-MAD alone, about three times as hard and from another seed. In rev-vdW-DF2 its top was over 0.1 eV lower (about 14% of a typical barrier) in 24, and that much higher in 11. Only 10 of the lower ones were converged saddles that lead to the products, and those were at most 0.5 eV lower.", "As a test of the program alone, VASP made r²SCAN+rVV10 single points on the same structures for 1099 steps of smaller fragments without spin. Its barriers differed from our DFT code's by a mean 0.004 eV (0.6% of their mean size), and by at most 0.03."], "outcome": "The top is a saddle that was converged on DFT's forces, with a negative curvature along its mode. DFT relaxations from its two sides gave the structures before and after it. Those could stop at 0.05 eV/Å, so either may be a shelf and no true minimum.", "top_above_the_reactants_eV": {"rev-vdW-DF2": 0.23, "r²SCAN+rVV10": 0.22, "optB88-vdW": 0.31, "RPBE": 0.35, "range": "0.13 eV, 47% of their mean size (0.09 eV without RPBE)"}, "top_above_the_free_molecule_eV": {"rev-vdW-DF2": -1.83, "r²SCAN+rVV10": -2.35, "optB88-vdW": -1.64, "RPBE": 0.41, "range": "2.76 eV, 177% of their mean size (0.71 eV without RPBE)", "signs": "differ, but only by RPBE's"}, "reaction_energy_eV": {"rev-vdW-DF2": -0.63, "r²SCAN+rVV10": -0.7, "optB88-vdW": -0.54, "RPBE": -0.46, "range": "0.24 eV, 41% of their mean size (0.16 eV without RPBE)", "signs": "agree"}, "rates": {"about": "By transition-state theory, at kT/h over the highest in free energy of the top and the two sides, with no tunnelling, diffusion or count of equivalent paths. Where two fragments meet, a constant is per site, and is to be multiplied by both coverages. The adsorbate's atoms vibrate harmonically on a rigid slab, with imaginary modes and those under 50 cm⁻¹ raised to that, which understates the entropy of what is loosely bound.", "°C": [200, 300, 400], "forward": {"rev-vdW-DF2_zero_point_change_to_the_top_eV": -0.11, "rev-vdW-DF2_prefactor_over_the_top_at_300_°C_per_s": "5.1e+12", "log10_rate_constant_per_s": {"rev-vdW-DF2": [11.5, 11.7, 11.9], "r²SCAN+rVV10": [11.5, 11.7, 11.9], "optB88-vdW": [10.6, 11.0, 11.3], "RPBE": [10.1, 10.6, 11.0], "range": [1.4, 1.1, 0.9], "range_without_RPBE": [0.9, 0.7, 0.6]}}, "backward": {"rev-vdW-DF2_zero_point_change_to_the_top_eV": 0.02, "rev-vdW-DF2_prefactor_over_the_top_at_300_°C_per_s": "8.1e+12", "log10_rate_constant_per_s": {"rev-vdW-DF2": [3.6, 5.2, 6.4], "r²SCAN+rVV10": [2.8, 4.6, 5.9], "optB88-vdW": [3.6, 5.3, 6.4], "RPBE": [4.1, 5.7, 6.8], "range": [1.3, 1.1, 0.9], "range_without_RPBE": [0.8, 0.7, 0.5]}}, "from_the_gas": {"about": "Of an ideal gas that is trapped at every collision, and then either leaves or takes this step, on 15 sites a nm².", "collisions_per_site_and_s_at_10_Pa": [7800.0, 7100.0, 6500.0], "log10_chance_per_collision": {"rev-vdW-DF2": [0.0, 0.0, 0.0], "r²SCAN+rVV10": [0.0, 0.0, 0.0], "optB88-vdW": [0.0, 0.0, 0.0], "RPBE": [-8.9, -8.4, -8.0], "range": [8.9, 8.4, 8.0], "range_without_RPBE": [0.0, 0.0, 0.0]}}}, "in_rev-vdW-DF2": {"apart": {"cod*": "C to 1 Rh (×4); H to 1 Rh", "cyclo[CH2CH2CHCHCH2CHCHCH]*": "C to 2 Rh; C to 1 Rh (×4)", "H*": "H to 3 Rh"}, "along_the_path": {"before": {"eV_against_the_top_on_the_structures_mesh": -0.2, "parting_C18–H19_Å": 1.14, "bonded": "C to 1 Rh (×4); H to 1 Rh"}, "top": {"eV_against_the_top_on_the_structures_mesh": 0.0, "parting_C18–H19_Å": 1.33, "bonded": "C to 1 Rh (×5); H to 1 Rh"}, "after": {"eV_against_the_top_on_the_structures_mesh": -0.7, "parting_C18–H19_Å": 2.45, "bonded": "C to 1 Rh (×5); H to 3 Rh"}}, "at_the_top": {"bonds_to_the_slab_Å": {"C1–Rh(s)": [2.27], "C3–Rh(s)": [2.12], "C11–Rh(s)": [2.16], "C13–Rh(s)": [2.18], "C18–Rh(s)": [2.28], "H19–Rh(s)": [1.71]}, "own_bonds_Å": {"C1–C3": 1.46, "C3–C5": 1.52, "C5–C8": 1.53, "C8–C11": 1.5, "C11–C13": 1.42, "C13–C15": 1.52, "C1–C18": 1.47, "C15–C18": 1.53, "C18–H19": 1.33}, "bader_charge_e": -0.09, "bader_charges_e": {"C1": -0.11, "C3": -0.08, "C5": 0.06, "C8": 0.04, "C11": -0.09, "C13": -0.09, "C15": 0.06, "C18": -0.06}, "work_function_eV": {"clean": 5.43, "with_it": 3.98}, "d_band_centre_of_the_bonded_atoms_when_clean_eV": -1.77, "largest_move_of_a_slab_atom_Å": 0.26, "wavenumbers_cm-1": "293i 76 94 99 180 202 251 272 314 325 366 403 461 519 601 630 683 687 738 776 800 822 838 865 926 962 973 991 1013 1041 1130 1153 1161 1188 1197 1214 1243 1275 1293 1314 1335 1345 1354 1366 1390 1410 1433 1440 1671 2635 2822 2840 2878 2904 2908 2920 2939 2951 2954 2962", "structure_Å": "C1 0.00 0.00 2.05; H2 -0.17 -1.10 2.10; C3 1.41 0.35 2.18; H4 1.99 -0.58 2.27; C5 1.94 1.36 3.18; H6 1.35 1.27 4.11; H7 2.96 1.03 3.45; C8 2.08 2.84 2.82; H9 2.39 3.39 3.73; H10 2.97 2.95 2.14; C11 0.92 3.59 2.22; H12 1.14 4.67 2.18; C13 -0.47 3.29 2.31; H14 -1.11 4.18 2.30; C15 -1.11 2.15 3.09; H16 -0.62 2.06 4.07; H17 -2.15 2.45 3.29; C18 -1.19 0.77 2.45; H19 -2.12 0.96 1.52; H20 -1.88 0.12 3.01; Rh(s) -1.12 0.64 0.18; Rh(s) 1.63 0.65 0.09; Rh(s) 0.22 3.03 0.26"}}, "notes": ["No barrier was sought between the gas and its adsorbed state."], "run_times": ["a search for a fragment's poses with the learned potential PET-MAD (84 atoms): 543 s on 16 vCPUs (AMD EPYC).", "a search for a step's saddles with the learned potential PET-MAD (84 atoms): 917 s on 16 vCPUs (AMD EPYC).", "rev-vdW-DF2 search for a saddle and its ends in our DFT code, with the learned potential PET-MAD choosing the steps (84 atoms): 2,012 s on 16 vCPUs (AMD EPYC).", "rev-vdW-DF2 relaxation of a slab in our DFT code (64 atoms): 27 s on 16 vCPUs (AMD EPYC).", "rev-vdW-DF2 single point on a slab in our DFT code, with a search for lower electronic states, 3 runs (64 to 84 atoms): 18 to 445 s each on 16 vCPUs (AMD EPYC).", "r²SCAN+rVV10 single point on a slab in our DFT code, with a search for lower electronic states, 2 runs (64 to 84 atoms): 101 to 210 s each on 16 vCPUs (AMD EPYC).", "optB88-vdW single point on a slab in our DFT code, with a search for lower electronic states, 2 runs (64 to 84 atoms): 40 to 68 s each on 16 vCPUs (AMD EPYC).", "RPBE single point on a slab in our DFT code, with a search for lower electronic states, 2 runs (64 to 84 atoms): 29 to 61 s each on 16 vCPUs (AMD EPYC).", "searches for saddles and their ends with a learned potential, and not DFT (84 atoms): 14 s on one shared H100.", "rev-vdW-DF2 force constants of an adsorbate by finite differences in our DFT code, 4 runs (84 atoms): 512 to 903 s each on 16 vCPUs (AMD EPYC, Intel Xeon)."]}